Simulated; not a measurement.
{"formula": "CaMg2N2", "space_group": "P-3m1", "property": "vacancy", "of": {"defect": "Mg vacancy", "charge": 0}, "method": {"name": "r²SCAN supercell, relaxed in a fixed cell", "program": "dft", "known_error": "In 25 pure metals the vacancy's energy was 0.3 eV from the measured one on average and up to 1.1 eV off, and five vacancies other than O's in compounds with a gap were 0.2 to 1.1 eV too low; no alloy or metallic compound was checked, and of magnetic compounds only two oxides, whose O vacancies were 0.3 and 0.9 eV too high."}, "notes": ["It is in a supercell of 90 atoms that repeats every 10.6 Å.", "In the compound the chemical potential of Mg is at most its element's, and wherever it is lower, the vacancy costs less by as much.", "Only the neutral defect was calculated, though in a crystal with a gap a charged one may cost less.", "The remaining notes are on the crystal's structure and ground state.", "The gap in r²SCAN is typically 20 to 30% too narrow, by our tests."], "caution": "Some of these results are doubtful; see the notes after them.", "structure": {"cell": {"a": 3.53, "c": 6.056}, "sites": [["Ca", "1a", 0, 0, 0], ["Mg", "2d", "1/3", "2/3", 0.3598], ["N", "2d", "1/3", "2/3", 0.7331]], "relaxed_in": "r²SCAN", "starting_structure": "a calculated one from the Materials Project"}, "values": {"formation_energy_with_its_atom_put_in_its_element_eV": 4.28, "the_same_with_no_atom_moved_eV": 5.56, "element_as": "hcp Mg (space group P6_3/mmc)", "change_of_net_moment_muB": 1.8}, "ground_state": {"method": "r²SCAN", "program": "dft", "energy_above_hull_meV_per_atom": 0, "magnetic_order": "none"}, "notes_on_the_results": {"notes": ["Relaxing moves the nearest atoms: 4 N by 0.19 Å outwards on average.", "The crystal's gap in r²SCAN is 2.77 eV, and the vacancy leaves 2.0 empty states about 0.1 eV above the valence band.", "Many real oxides, nitrides and halides trap a hole on one or two anions beside a cation's vacancy, and a functional without exact exchange tends to spread it. So such a vacancy's empty levels may lie much deeper in the gap, and nothing here shows that it is a shallow acceptor.", "A learned potential (PET-OMat) gave DFT its first guess, and found no other low minimum by pushing the atoms around this vacancy. Two further starting structures for DFT had a new bond between two of the vacancy's anions. Those gave no clearly lower form."]}, "run_times": {"this_property": ["The learned potential PET-OMat, relaxations of a supercell with a vacancy (89 atoms, 1 defect position): 30 s on 16 vCPUs (Intel Xeon).", "r²SCAN relaxation in a fixed cell, 7 runs (9 k-points): from 25 s (90 atoms, 4 steps) to 90 s (89 atoms, spin-polarised, 7 steps) on 16 vCPUs (AMD EPYC), summing to 6.9 min.", "r²SCAN single point, 14 runs (89 atoms, spin-polarised): from 25 s to 77 s (both of those: 9 k-points) on 16 vCPUs (AMD EPYC), summing to 11 min.", "r²SCAN single point, 2 runs (5 atoms): 5 s (162 k-points) and 6 s (324 k-points) on 4 vCPUs (AMD EPYC 9R45).", "Together these used 5.0 vCPU-hours.", "Its runs, timed or not, include those on the perfect crystal, but not any shared ones behind its element's energy."]}}